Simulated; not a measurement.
{"formula": "La5In4Ge", "space_group": "P4/mmm", "property": "relaxed structure and formation energy", "method": {"name": "r²SCAN", "program": "dft", "known_error": "On alloys and other crystals with few anions or none in our tests, it missed measured formation enthalpies by 0.05 eV per atom and volumes by 1.5% on average. Its competing phases and elements may have used any of our builds. Put on one zero, their energies agreed within 0.13 meV per atom in nine of ten, but about one magnetic run in fifty ended in another state."}, "notes": ["A learned potential took the relaxation's first steps, and DFT finished it. No distortion of lower symmetry was looked for, except any that an order of spins or orbitals brings, so the crystal may be unstable against one.", "The hull is built from a list of measured and predicted phases of these elements, in the same method. Most of those were relaxed by a learned potential and then loosely by DFT, which in a few left the potential's cell as it was.", "The states at the Fermi level are averaged over about 0.1 eV.", "A label such as La1 counts that element's sites, in the structure's order.", "The formation energy is relative to double hcp La, tetragonal In and diamond Ge.", "Our list of phases has no other structure of this formula, so none was compared."], "structure": {"cell": {"a": 3.982, "c": 18.873}, "sites": [["La", "1a", 0, 0, 0], ["La", "2g", 0, 0, 0.2074], ["La", "2g", 0, 0, 0.4178], ["In", "2h", 0.5, 0.5, 0.1034], ["In", "2h", 0.5, 0.5, 0.3099], ["Ge", "1d", 0.5, 0.5, 0.5]], "relaxed_in": "r²SCAN", "before_relaxation": {"source": "a calculated one from the Alexandria database", "space_group": "P4/mmm", "cell": {"a": 3.972, "c": 18.983}, "sites": [["La", "1a", 0, 0, 0], ["La", "2g", 0, 0, 0.2076], ["La", "2g", 0, 0, 0.4182], ["In", "2h", 0.5, 0.5, 0.1034], ["In", "2h", 0.5, 0.5, 0.3105], ["Ge", "1d", 0.5, 0.5, 0.5]]}}, "values": {"formation_energy_eV_per_atom": -0.676, "energy_above_hull_meV_per_atom": 61, "cohesive_energy_eV_per_atom": 3.99, "band_gap_eV": 0.0, "states_at_fermi_level_per_eV_per_atom": 0.49, "unenhanced_sommerfeld_coefficient_mJ_per_K2_per_mol_of_atoms": 1.16, "density_g_per_cm3": 6.81, "volume_Å3_per_atom": 29.92, "magnetic_order": "none", "dimensions_of_bonding": 3, "is_polar": false, "nearest_neighbours_Å": {"La–La": 3.1, "La–Ge": 3.21, "La–In": 3.42}, "neighbours": {"La1": "8 In at 3.43 Å and 6 La (2 at 3.91 and 4 at 3.98 Å)", "La2": "8 In (4 at 3.42 and 4 at 3.43 Å) and 6 La (1 at 3.91, 1 at 3.97 and 4 at 3.98 Å)", "La3": "6 La (1 at 3.10, 1 at 3.97 and 4 at 3.98 Å), 4 Ge at 3.21 Å and 4 In at 3.47 Å", "In1": "8 La at 3.43 Å", "In2": "8 La (4 at 3.42 and 4 at 3.47 Å)", "Ge": "8 La at 3.21 Å"}, "shortest_distances_of_other_pairs_Å": {"In–Ge": 3.59, "In–In": 3.9, "Ge–Ge": 3.98}, "lowest_mixture_of_other_formulas": [{"formula": "LaIn", "space_group": "I4/mmm", "share_of_atoms": 0.633, "formation_energy_eV_per_atom": -0.66, "structure_is_from": "our own calculations"}, {"formula": "La4Ge3", "space_group": "I-43d", "share_of_atoms": 0.233, "formation_energy_eV_per_atom": -0.974, "structure_is_by_analogy": true}, {"formula": "La3In5", "space_group": "Cmcm", "share_of_atoms": 0.133, "formation_energy_eV_per_atom": -0.686, "structure_is_by_analogy": true}], "energy_above_that_mixture_meV_per_atom": 61}, "notes_on_the_results": {"notes": ["No lower state came from starting with parallel or opposed spins."]}, "run_times": {"relaxation_and_ground_state": ["The learned potential PET-MAD, first guess at the structure, which DFT may not use (10 atoms): 12 s on 4 vCPUs (Intel Xeon).", "r²SCAN single point, 10 runs (10 atoms): from 11 s (162 k-points, light settings) to 36 s (128 k-points, spin-polarised, light settings) on 4 vCPUs (AMD EPYC), summing to 3.4 min.", "r²SCAN single point, 5 runs (20 atoms, spin-polarised, light settings): from 11 s (64 k-points) to 27 s (98 k-points) on 16 vCPUs (AMD EPYC), summing to 80 s.", "r²SCAN relaxation, 2 runs (10 atoms, 5 steps): 10 s (128 k-points) and 22 s (324 k-points) on 16 vCPUs (AMD EPYC).", "r²SCAN single point with band energies (10 atoms, 196 k-points, bands at 96 k-points): 11 s on 16 vCPUs (Intel Xeon).", "Together these used 47 vCPU-minutes."]}}